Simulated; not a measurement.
{"series": "decomposition of an adsorbed fragment, as the crystal changes (reaction: AsH* → As* + H*; face: (001)-2×1; cover of the other sites: none; strain: that of growth on Si; bridging neighbouring atoms of two dimers in one row (Si and Si))", "what_changes": "the crystal", "about": "These values are gathered from the members' own records, and the series may have further members that aren't given here. A pair of members is compared in the methods that have both. The methods disagree on it if two put it in opposite orders, each by more than any stated margin, and it's otherwise too close to tell if one is within that margin. Signs are counted likewise. A percentage is null where the mean size is within the margin. Agreement between methods doesn't show that they're right.", "quantities": [{"quantity": "the reaction energy, in eV", "methods_and_checks": ["Plane-wave PAW DFT on slabs in the DFT code, with no zero-point terms. A learned potential proposed the structures, r²SCAN+rVV10 converged them, and any other method is a single point on those. This sort of step missed our check against measurements. Against a barrier that we estimated from the measured lifetime of SiH₃ on Si(001) and an assumed prefactor, with zero-point terms added and the lowest of our mechanisms, r²SCAN+rVV10 was 0.34 eV too low (36% of its size). On the same structures the error was 0.34 eV (37%) in HSE06-D3(BJ), 0.53 eV (56%) in rev-vdW-DF2, 0.40 eV (43%) in RPBE. RPBE has no dispersion term, so can put a state that dispersion binds, as it does a large adsorbed molecule, far too high. The methods' agreement is therefore also counted without it."], "members": [{"member": "Si", "note": "Its own record lists a doubt.", "r²SCAN+rVV10": -0.99, "HSE06-D3(BJ)": -0.99, "rev-vdW-DF2": -1.08, "RPBE": -1.01}, {"member": "Si₀.₅Ge₀.₅", "note": "Its own record lists a doubt.", "r²SCAN+rVV10": -0.42, "HSE06-D3(BJ)": -0.29, "rev-vdW-DF2": -0.34, "RPBE": -0.24}], "agreement": {"margin": 0.03, "all methods but RPBE": {"on_each_member's_sign": {"agree": 2, "disagree": 0}, "on_each_pair's_order": {"agree": 1, "disagree": 0}}, "all methods": {"on_each_member's_sign": {"agree": 2, "disagree": 0}, "on_each_pair's_order": {"agree": 1, "disagree": 0}}, "HSE06-D3(BJ) against r²SCAN+rVV10": {"on_each_member's_sign": {"agree": 2, "disagree": 0}, "on_each_pair's_order": {"agree": 1, "disagree": 0}, "mean_difference": 0.065, "mean_absolute_difference_as_percent_of_the_mean_size": 9.2, "mean_absolute_difference_in_changes_between_members_as_percent_of_their_mean_size": 22.8}, "rev-vdW-DF2 against r²SCAN+rVV10": {"on_each_member's_sign": {"agree": 2, "disagree": 0}, "on_each_pair's_order": {"agree": 1, "disagree": 0}, "mean_difference": -0.005, "mean_absolute_difference_as_percent_of_the_mean_size": 12.1, "mean_absolute_difference_in_changes_between_members_as_percent_of_their_mean_size": 29.8}, "RPBE against r²SCAN+rVV10": {"on_each_member's_sign": {"agree": 2, "disagree": 0}, "on_each_pair's_order": {"agree": 1, "disagree": 0}, "mean_difference": 0.08, "mean_absolute_difference_as_percent_of_the_mean_size": 14.2, "mean_absolute_difference_in_changes_between_members_as_percent_of_their_mean_size": 35.1}}}]}